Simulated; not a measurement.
{"material": "amorphous Zn₀.₈B₀.₂O₁.₁ on Si", "family": "amorphous insulators on silicon, germanium and other cubic channels", "design": {"channel": "Si", "host": "Zn", "guest": "B", "share": 0.2, "nitrogen": 0}, "what": "one cell of amorphous Zn₀.₈B₀.₂O₁.₁", "formula": "Zn56B14O77", "method": "Quenched from the melt with the learned potential PET-MAD, which also gave the vibrations, and relaxed with its cell in r²SCAN (our DFT code). The gap with vibrations is from one snapshot, so its difference from the gap at rest is noisy. A gap is at Γ. It passes over one filled level for every 20 anions, and up to as many empty ones that are spread over fewer than ten atoms. The optical permittivity is from r²SCAN in VASP.", "check_against_measurements": {"summary": "This method failed its check, against internal photoemission from one group on 12 channels and photoemission from seven groups on silicon. Between channels, a change in the insulator's conduction edge over the channel's valence edge was 0.68 eV off (root mean square), where 0.5 was allowed and predicting no change gives 0.70. A change of insulator was 0.69 eV off for electrons, against 0.64, and 0.87 for holes, against 0.92. Without silica, both were about twice as far off as predicting no change. Against internal photoemission, the conduction edges of insulators other than silica lay 0.5 eV too low on silicon, on average, and 0.5 eV too high on germanium. Barriers for holes were 0.7 eV too high on average, and Al₂O₃'s and HfO₂'s on silicon 0.9 to 2.3 eV too high. Nine of the alloy channels weren't compared, SiGe among them. The channel's gap, which the barrier for electrons subtracts, is unchecked, as are the density, the permittivity and the bonds.", "properties": {}}, "caveats": ["By our own rule, a cell is partly crystallised if its cations' strongest Bragg peak is over half a perfect crystal's. Glassy ones have 0.15 to 0.4 of it, and some lie between.", "The hybrid's gaps of these glasses can miss those of real films by about 2 eV either way. Silica's is 9.9 eV against a measured 8.9 (Afanas'ev and Stesmans, 2000)."], "quench_ps": 16.2, "partly_crystallised": false, "density_g_cm3": 4.866, "optical_permittivity_zz": 3.583, "gap_ev": {"r2scan": 2.022, "hse06": 3.298, "dielectric_dependent_pbe0": 4.321, "dielectric_dependent_pbe0_with_vibrations": 4.084}, "cations": {"B": {"anions_around": 3.071, "median_bond_angstrom": 1.381}, "Zn": {"anions_around": 4.054, "median_bond_angstrom": 1.988}}, "largest_force_left_ev_angstrom": 0.029, "structure_from_learned_potential": {"lattice_angstrom": [[12.033, 0.0, 0.0], [0.0, 12.033, 0.0], [0.0, 0.0, 12.033]], "sites_fractional": [["Zn", 0.4124, 0.7025, 0.8291], ["Zn", 0.5379, 0.9731, 0.4242], ["O", 0.4314, 0.458, 0.5133], ["O", 0.9942, 0.3945, 0.7984], ["O", 0.3973, 0.673, 0.6774], ["O", 0.0047, 0.1861, 0.4421], ["O", 0.6316, 0.7663, 0.6234], ["O", 0.8544, 0.1478, 0.7124], ["O", 0.5091, 0.6641, 0.2193], ["Zn", 0.9076, 0.2393, 0.5771], ["Zn", 0.183, 0.1324, 0.1978], ["B", 0.8056, 0.1107, 0.4306], ["O", 0.3497, 0.699, 0.4094], ["B", 0.6415, 0.6889, 0.7063], ["Zn", 0.9795, 0.2704, 0.3123], ["Zn", 0.269, 0.4592, 0.8317], ["O", 0.0102, 0.7985, 0.11], ["O", 0.5708, 0.2244, 0.7526], ["O", 0.3702, 0.9577, 0.42], ["Zn", 0.2803, 0.8059, 0.041], ["O", 0.0825, 0.6899, 0.3188], ["O", 0.0176, 0.5901, 0.5661], ["Zn", 0.2904, 0.5188, 0.1394], ["O", 0.2843, 0.4283, 0.0021], ["Zn", 0.9266, 0.8182, 0.7134], ["Zn", 0.2397, 0.7351, 0.2935], ["O", 0.2331, 0.3176, 0.425], ["O", 0.021, 0.9142, 0.801], ["B", 0.2215, 0.3575, 0.3159], ["Zn", 0.0079, 0.0196, 0.4794], ["B", 0.0737, 0.1817, 0.9154], ["O", 0.6187, 0.2572, 0.2403], ["O", 0.1194, 0.1426, 0.8183], ["Zn", 0.7843, 0.9118, 0.0637], ["Zn", 0.8555, 0.5129, 0.4012], ["Zn", 0.2741, 0.0353, 0.9607], ["Zn", 0.0044, 0.5606, 0.785], ["Zn", 0.7504, 0.04, 0.629], ["O", 0.1583, 0.7333, 0.5543], ["B", 0.1711, 0.6656, 0.8699], ["O", 0.3407, 0.1722, 0.8823], ["Zn", 0.739, 0.4989, 0.6088], ["Zn", 0.6508, 0.8703, 0.2365], ["Zn", 0.1344, 0.9995, 0.7296], ["O", 0.9021, 0.6558, 0.7124], ["Zn", 0.4964, 0.1833, 0.8978], ["Zn", 0.2591, 0.2071, 0.7502], ["Zn", 0.3888, 0.3097, 0.5211], ["O", 0.4617, 0.4858, 0.1424], ["Zn", 0.6397, 0.6018, 0.8967], ["Zn", 0.9102, 0.9862, 0.2689], ["O", 0.172, 0.9284, 0.0266], ["Zn", 0.0466, 0.8551, 0.9517], ["O", 0.1963, 0.5369, 0.5306], ["Zn", 0.641, 0.2912, 0.3899], ["Zn", 0.6959, 0.154, 0.987], ["Zn", 0.4482, 0.0362, 0.141], ["Zn", 0.0477, 0.5409, 0.2841], ["O", 0.7656, 0.2067, 0.4801], ["O", 0.6202, 0.8333, 0.391], ["Zn", 0.1046, 0.9185, 0.1844], ["O", 0.9919, 0.4241, 0.3828], ["O", 0.0441, 0.3172, 0.6217], ["O", 0.9248, 0.7745, 0.5536], ["Zn", 0.5767, 0.3532, 0.1284], ["O", 0.7968, 0.915, 0.7206], ["Zn", 0.7149, 0.7378, 0.4896], ["O", 0.1678, 0.5793, 0.7955], ["Zn", 0.5679, 0.8941, 0.6962], ["Zn", 0.0827, 0.3566, 0.0954], ["O", 0.7039, 0.4423, 0.4329], ["O", 0.2464, 0.6745, 0.1384], ["O", 0.9347, 0.3058, 0.165], ["O", 0.4173, 0.8884, 0.0574], ["O", 0.7907, 0.3579, 0.6543], ["Zn", 0.3013, 0.021, 0.5535], ["O", 0.6637, 0.7263, 0.8103], ["Zn", 0.5601, 0.3734, 0.8153], ["O", 0.131, 0.2448, 0.9919], ["Zn", 0.5473, 0.9277, 0.9564], ["Zn", 0.0889, 0.6576, 0.0828], ["O", 0.782, 0.0777, 0.0954], ["O", 0.5815, 0.4901, 0.2891], ["O", 0.0686, 0.6908, 0.9174], ["Zn", 0.9215, 0.0453, 0.821], ["O", 0.449, 0.8715, 0.813], ["B", 0.1273, 0.6243, 0.553], ["O", 0.5533, 0.0871, 0.0114], ["O", 0.3593, 0.901, 0.6414], ["O", 0.1396, 0.041, 0.5744], ["Zn", 0.0964, 0.4145, 0.5062], ["O", 0.6097, 0.6167, 0.4382], ["O", 0.7683, 0.2863, 0.934], ["O", 0.0431, 0.5081, 0.122], ["O", 0.4275, 0.461, 0.7969], ["O", 0.8235, 0.6108, 0.5275], ["O", 0.1662, 0.2971, 0.2364], ["O", 0.2364, 0.0807, 0.3449], ["O", 0.6455, 0.9635, 0.8316], ["Zn", 0.4978, 0.1381, 0.63], ["O", 0.2657, 0.718, 0.901], ["Zn", 0.5025, 0.7231, 0.3769], ["O", 0.8659, 0.5824, 0.2547], ["Zn", 0.9236, 0.158, 0.0944], ["O", 0.7305, 0.433, 0.0688], ["Zn", 0.8549, 0.2963, 0.7943], ["B", 0.7521, 0.9262, 0.8258], ["Zn", 0.6662, 0.2696, 0.6191], ["O", 0.1862, 0.3522, 0.7488], ["O", 0.0271, 0.9199, 0.3574], ["O", 0.8265, 0.9241, 0.9126], ["O", 0.6931, 0.4558, 0.8754], ["B", 0.7303, 0.392, 0.9633], ["O", 0.6239, 0.575, 0.6865], ["O", 0.0316, 0.0718, 0.1823], ["O", 0.8095, 0.1027, 0.3184], ["O", 0.6373, 0.8414, 0.0747], ["O", 0.8431, 0.0253, 0.4972], ["Zn", 0.1658, 0.1726, 0.4637], ["O", 0.4935, 0.6377, 0.9571], ["Zn", 0.3252, 0.5391, 0.4317], ["O", 0.5885, 0.0145, 0.5822], ["B", 0.9186, 0.6591, 0.5902], ["O", 0.5445, 0.2504, 0.5137], ["Zn", 0.8675, 0.4564, 0.1516], ["O", 0.2723, 0.9638, 0.8072], ["B", 0.5171, 0.5518, 0.2166], ["B", 0.0748, 0.3541, 0.7258], ["B", 0.63, 0.52, 0.389], ["O", 0.5189, 0.3316, 0.9789], ["O", 0.9649, 0.1531, 0.9363], ["O", 0.3388, 0.1752, 0.6095], ["B", 0.2868, 0.9775, 0.3421], ["Zn", 0.9095, 0.7333, 0.2201], ["O", 0.8158, 0.8646, 0.2183], ["Zn", 0.442, 0.4817, 0.9716], ["Zn", 0.3008, 0.2659, 0.0112], ["Zn", 0.5055, 0.7463, 0.079], ["O", 0.2577, 0.4641, 0.2937], ["B", 0.3573, 0.9115, 0.7561], ["Zn", 0.041, 0.7872, 0.4423], ["O", 0.2522, 0.8987, 0.2671], ["Zn", 0.6781, 0.1136, 0.2183], ["Zn", 0.4603, 0.534, 0.6478], ["Zn", 0.32, 0.7524, 0.568], ["O", 0.5579, 0.011, 0.2604], ["O", 0.3152, 0.1259, 0.1038]]}, "structure_after_r2scan": {"lattice_angstrom": [[11.977, -0.206, -0.227], [-0.206, 11.929, 0.12], [-0.227, 0.12, 12.057]], "sites_fractional": [["Zn", 0.4197, 0.7026, 0.8243], ["Zn", 0.5353, 0.9747, 0.4202], ["O", 0.4268, 0.4626, 0.5281], ["O", 0.9948, 0.3938, 0.8], ["O", 0.4362, 0.7077, 0.664], ["O", 0.0012, 0.1852, 0.4471], ["O", 0.6709, 0.7832, 0.6323], ["O", 0.8509, 0.1524, 0.7037], ["O", 0.5027, 0.6538, 0.2217], ["Zn", 0.8968, 0.2474, 0.5739], ["Zn", 0.1879, 0.1345, 0.1949], ["B", 0.8005, 0.1091, 0.4325], ["O", 0.3443, 0.7001, 0.4065], ["B", 0.6688, 0.7068, 0.7191], ["Zn", 0.9537, 0.2588, 0.3144], ["Zn", 0.2702, 0.4665, 0.8233], ["O", 0.0056, 0.7905, 0.1082], ["O", 0.5639, 0.235, 0.7483], ["O", 0.3633, 0.9497, 0.4252], ["Zn", 0.2782, 0.8088, 0.032], ["O", 0.073, 0.6894, 0.3215], ["O", 0.0174, 0.5881, 0.5693], ["Zn", 0.2832, 0.519, 0.1341], ["O", 0.28, 0.4378, 0.9936], ["Zn", 0.9162, 0.8149, 0.7113], ["Zn", 0.2313, 0.7332, 0.2877], ["O", 0.2307, 0.3171, 0.421], ["O", 0.0266, 0.91, 0.789], ["B", 0.2238, 0.3594, 0.3111], ["Zn", 0.9938, 0.0187, 0.501], ["B", 0.0698, 0.1803, 0.9137], ["O", 0.6282, 0.2582, 0.2303], ["O", 0.1134, 0.1383, 0.8183], ["Zn", 0.7959, 0.8967, 0.0767], ["Zn", 0.8404, 0.5027, 0.4016], ["Zn", 0.2712, 0.043, 0.9627], ["Zn", 0.0083, 0.5594, 0.7846], ["Zn", 0.7393, 0.0312, 0.6377], ["O", 0.1639, 0.7302, 0.557], ["B", 0.1765, 0.6692, 0.8607], ["O", 0.3345, 0.182, 0.8794], ["Zn", 0.7705, 0.5214, 0.6542], ["Zn", 0.6563, 0.8747, 0.2448], ["Zn", 0.1514, 0.9871, 0.7318], ["O", 0.8933, 0.6427, 0.7076], ["Zn", 0.4927, 0.1854, 0.8951], ["Zn", 0.2522, 0.2079, 0.7432], ["Zn", 0.3844, 0.3115, 0.523], ["O", 0.458, 0.476, 0.1401], ["Zn", 0.6463, 0.6044, 0.8989], ["Zn", 0.92, 0.9866, 0.2778], ["O", 0.1659, 0.9252, 0.0137], ["Zn", 0.0246, 0.8527, 0.9459], ["O", 0.1922, 0.5331, 0.5273], ["Zn", 0.6312, 0.2853, 0.3805], ["Zn", 0.7064, 0.1257, 0.9657], ["Zn", 0.4512, 0.0359, 0.137], ["Zn", 0.0348, 0.5369, 0.285], ["O", 0.7598, 0.2065, 0.474], ["O", 0.6153, 0.8319, 0.3953], ["Zn", 0.1046, 0.9177, 0.1654], ["O", 0.9783, 0.4156, 0.382], ["O", 0.0349, 0.3224, 0.6223], ["O", 0.9338, 0.7745, 0.5583], ["Zn", 0.5728, 0.3464, 0.1163], ["O", 0.8105, 0.9281, 0.7443], ["Zn", 0.7125, 0.7315, 0.4891], ["O", 0.1718, 0.5887, 0.7807], ["Zn", 0.5345, 0.8617, 0.6585], ["Zn", 0.0775, 0.3519, 0.0957], ["O", 0.6904, 0.4364, 0.4353], ["O", 0.2416, 0.6757, 0.1343], ["O", 0.9315, 0.2964, 0.1625], ["O", 0.4199, 0.8846, 0.0598], ["O", 0.7882, 0.3662, 0.6568], ["Zn", 0.299, 0.0251, 0.5505], ["O", 0.6879, 0.7391, 0.8249], ["Zn", 0.5457, 0.3816, 0.8095], ["O", 0.1281, 0.2439, 0.9914], ["Zn", 0.5547, 0.9285, 0.9603], ["Zn", 0.0829, 0.6542, 0.0756], ["O", 0.7849, 0.0659, 0.0965], ["O", 0.5412, 0.4774, 0.3143], ["O", 0.0746, 0.6856, 0.9098], ["Zn", 0.9443, 0.053, 0.7913], ["O", 0.4687, 0.8829, 0.8133], ["B", 0.128, 0.6199, 0.5538], ["O", 0.5502, 0.0902, 0.01], ["O", 0.3595, 0.9099, 0.6492], ["O", 0.1398, 0.0427, 0.5807], ["Zn", 0.0943, 0.4043, 0.4988], ["O", 0.5974, 0.6116, 0.4502], ["O", 0.7621, 0.2807, 0.9292], ["O", 0.0374, 0.5036, 0.1223], ["O", 0.4285, 0.4892, 0.7919], ["O", 0.8243, 0.6109, 0.5197], ["O", 0.1773, 0.298, 0.2262], ["O", 0.2414, 0.0817, 0.3445], ["O", 0.6894, 0.9869, 0.8772], ["Zn", 0.4999, 0.1378, 0.6299], ["O", 0.2744, 0.722, 0.8918], ["Zn", 0.4974, 0.7189, 0.3719], ["O", 0.8604, 0.5724, 0.2533], ["Zn", 0.9254, 0.1498, 0.0873], ["O", 0.7273, 0.4258, 0.0626], ["Zn", 0.8494, 0.2908, 0.7948], ["B", 0.7793, 0.9246, 0.854], ["Zn", 0.6554, 0.2979, 0.6055], ["O", 0.184, 0.354, 0.7474], ["O", 0.0329, 0.9317, 0.379], ["O", 0.8543, 0.8843, 0.9338], ["O", 0.6904, 0.4555, 0.8708], ["B", 0.7268, 0.3856, 0.9571], ["O", 0.6393, 0.5934, 0.6985], ["O", 0.0356, 0.0653, 0.1786], ["O", 0.8173, 0.104, 0.3208], ["O", 0.6403, 0.8418, 0.0857], ["O", 0.8281, 0.0213, 0.5035], ["Zn", 0.1597, 0.1654, 0.4524], ["O", 0.5033, 0.6443, 0.9562], ["Zn", 0.3229, 0.5386, 0.4341], ["O", 0.5789, 0.0084, 0.5833], ["B", 0.9213, 0.6572, 0.5841], ["O", 0.5365, 0.2498, 0.5061], ["Zn", 0.8643, 0.4485, 0.1489], ["O", 0.2875, 0.9665, 0.8176], ["B", 0.5018, 0.5396, 0.2248], ["B", 0.0709, 0.3564, 0.7257], ["B", 0.6092, 0.5112, 0.4046], ["O", 0.5044, 0.3374, 0.9704], ["O", 0.9593, 0.1488, 0.9288], ["O", 0.3381, 0.1764, 0.6109], ["B", 0.282, 0.9748, 0.3426], ["Zn", 0.9155, 0.7282, 0.2311], ["O", 0.8224, 0.8579, 0.2362], ["Zn", 0.4407, 0.4911, 0.9724], ["Zn", 0.3012, 0.2739, 0.0058], ["Zn", 0.5073, 0.7441, 0.085], ["O", 0.2582, 0.4696, 0.2924], ["B", 0.3702, 0.9205, 0.7644], ["Zn", 0.049, 0.7912, 0.4461], ["O", 0.244, 0.8992, 0.2648], ["Zn", 0.686, 0.1153, 0.2085], ["Zn", 0.4818, 0.5559, 0.6419], ["Zn", 0.3225, 0.7592, 0.5597], ["O", 0.5612, 0.014, 0.2625], ["O", 0.3174, 0.128, 0.1018]]}, "run_times": ["r²SCAN and HSE06 on the channel's crystal in our DFT code (8 atoms): 26 s on 16 vCPUs (Intel Xeon).", "melt, quench and vibrations of the glass with PET-MAD, 6 runs (147 atoms): 1,580 to 2,356 s each on 4 vCPUs (Intel Xeon).", "r²SCAN relaxation of the glass in our DFT code, 6 runs (147 atoms): 173 to 1,139 s each on 16 vCPUs (AMD EPYC, Intel Xeon).", "levels of the glass in our DFT code, once with HSE06 and twice with dielectric-dependent PBE0, 6 runs (147 atoms): 688 to 1,293 s each on 16 vCPUs (AMD EPYC, Intel Xeon).", "melt and quench of the insulator on the channel with PET-MAD, 10 runs (251 atoms): 679 to 1,970 s each on 16 vCPUs (AMD EPYC, Intel Xeon).", "r²SCAN relaxation of the stack in our DFT code, 10 runs (251 atoms): 156 to 364 s each on 16 vCPUs (AMD EPYC, Intel Xeon)."]}